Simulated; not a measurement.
{"formula": "BaPtAs2", "space_group": "Cm", "property": "plasma frequency and Fermi velocity", "method": {"name": "r²SCAN+rVV10", "program": "The DFT code and BoltzTraP2 26.3.1", "known_error": "In our tests on 28 metals, its plasma frequencies missed the measured ones by 13% in the median and were mostly too high, most of all in the magnets Fe and FeSn, at 1.7 and 2.6 times the measured."}, "notes": ["BoltzTraP2 interpolated the bands from 1566 irreducible k-points. The sums over the Fermi surface are at 300 K, without spin–orbit coupling. The plasma frequency is Drude's, unscreened. All electrons are taken to have one mean free path λ, which isn't calculated. Correlations that make electrons heavier are left out."], "caution": "Some of these results are doubtful; see the notes after them.", "structure": {"cell": {"a": 11.345, "b": 3.989, "c": 4.9, "beta": 110.98}, "sites": [["Ba", "2a", 0, 0, 0], ["Pt", "2a", 0.2381, 0, 0.5852], ["As", "2a", 0.6753, 0, 0.8018], ["As", "2a", 0.7944, 0, 0.3388]], "relaxed_in": "r²SCAN+rVV10", "starting_structure": "a calculated one from the Alexandria database"}, "values": {"plasma_frequency_eV": 0.98, "rms_fermi_velocity_1e5_m_per_s": 3.1, "resistivity_times_mean_free_path_1e-16_ohm_m2": 169, "lowest_plasma_frequency_eV": 0.63, "highest_plasma_frequency_eV": 1.18, "resistivity_times_mean_free_path_along_best_axis_1e-16_ohm_m2": 119, "resistivity_times_mean_free_path_along_worst_axis_1e-16_ohm_m2": 361}, "ground_state": {"method": "r²SCAN+rVV10", "program": "dft", "energy_above_hull_meV_per_atom": 91, "magnetic_order": "none"}, "notes_on_the_results": {"notes": ["The plasma frequency is 1.18 eV at 6° from the normal to the ab plane, 1.03 along b and 0.63 at 6° from a, with a root mean square of 0.98. On their own k-mesh, these sums have 0.099 states per eV and atom at the Fermi level.", "The resistivity times λ is 119 × 10⁻¹⁶ Ω m² at 5° from the normal to the ab plane, 152 along b and 361 at 5° from a, with a harmonic mean of 169.", "In this method it has few carriers, whose number rests on a slight overlap of the bands, so these figures are only rough.", "The remaining notes are on the crystal's structure and ground state.", "Another structure of this formula, one from the Materials Project in space group Cmcm, lies 78 meV per atom below the crystal."]}, "run_times": {"this_property": ["r²SCAN+rVV10 single point with band energies (4 atoms, 420 k-points, bands at 216 k-points): 59 s on 4 vCPUs (Intel Xeon).", "r²SCAN+rVV10 single point with band energies, 4 runs (4 atoms, 420 k-points): from 10 s (bands at 320 k-points) to 20 s (bands at 1,566 k-points) on 16 vCPUs (Intel Xeon), summing to 55 s.", "BoltzTraP2, band interpolation and Boltzmann transport, 3 runs (4 atoms, 2 bands): from 4 s (216 irreducible k-points) to 9 s (1,566 irreducible k-points) on 4 vCPUs (AMD EPYC), summing to 17 s.", "Together these used 20 vCPU-minutes."]}}